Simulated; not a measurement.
{"formula": "FePd2Se2", "space_group": "Ibam", "property": "core-level shift in X-ray photoemission", "of": {"line": "Fe 2p", "reference": "LaFePO, in space group 129"}, "method": {"name": "r²SCAN without spin–orbit coupling, with a core electron lifted to the Fermi level on one atom in a supercell of 80 atoms, and the valence electrons relaxed (ΔSCF). Our own script subtracts the reference crystal's result", "program": "VASP 6.6.1", "known_error": "Our only tests on magnets were ten lines of Fe, Co, Ni, NiO, Co₃Sn₂S₂, CuBi₂O₄ and VN (to which r²SCAN gives moments), of which divalent Cu's lay 1.5 eV below the measured one, and the others from 0.7 below to 0.4 above, while in ionic oxides without moments most lines were about 1 eV too high."}, "notes": ["A positive shift is a higher binding energy than the reference's. The initial-state part is from the level's depth in the ground state, and the screening part is positive where the hole is screened less well than in the reference. Satellites, vibrations and surfaces are left out.", "The level's depth is from the crystal's own cell, and the screening part from two runs of the supercell with the same settings, with the hole and without. There the hole's atom is a species of its own, and the others may have softer PAW files.", "The reference was calculated at its structure as relaxed in r²SCAN.", "The remaining notes are on the crystal's structure and ground state.", "r²SCAN can give a metal moments that are too large, or that the real one lacks, and can choose the wrong order."], "caution": "Some of these results are doubtful; see the notes after them.", "values": {"binding_energy_from_the_fermi_level_eV": 707.31, "binding_energy_shift_eV": 0.51, "initial_state_part_eV": 0.63, "screening_part_eV": -0.12, "counted_from": "the Fermi level", "reference_counted_from": "the Fermi level"}, "structure": {"cell": {"a": 6.147, "b": 10.888, "c": 4.985}, "sites": [["Fe", "4a", 0, 0, 0.25], ["Pd", "8j", 0.1249, 0.3907, 0], ["Se", "8j", 0.2185, 0.1453, 0]], "relaxed_in": "r²SCAN", "starting_structure": "a calculated one from the Materials Project"}, "ground_state": {"method": "r²SCAN", "program": "our DFT code", "energy_above_hull_meV_per_atom": 90, "magnetic_order": "antiferromagnetic"}, "notes_on_the_results": {"notes": ["The spins were started in the crystal's antiferromagnetic order. The reference, LaFePO, is calculated with no moments allowed, so any shift includes what the moments themselves do. The calculated moment on Fe, if it is real, would split the line into a multiplet. That is left out, since the level is averaged over both spins, so a spectrum's tallest peak may lie elsewhere. The hole changes its atom's valence moment from 2.7 to 1.7 μB. A real line then has satellites, and this is the energy of its best screened part.", "The remaining notes are on the crystal's structure and ground state.", "In its magnetic order, a distortion strains the crystal by up to 0.5% and shifts atoms by up to 0.06 Å, which is averaged out in the structure that is given."]}, "run_times": {"this_property": ["VASP, r²SCAN ground state with its core levels, 2 runs: 13 min (8 atoms, 648 k-points) and 2.1 h (20 atoms, 320 k-points, spin-polarised) on 16 vCPUs (AMD EPYC).", "VASP, r²SCAN ΔSCF core-level binding energy from a ground state and a core-hole run, 2 runs: 51 min (64 atoms, 3×3×3 k-mesh) and 2.8 h (80 atoms, 24 k-points, spin-polarised) on 16 vCPUs (Intel Xeon).", "Together these used 96 vCPU-hours.", "Its runs, timed or not, include those on its reference."]}}